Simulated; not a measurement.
{"formula": "V6FePt", "space_group": "Amm2", "property": "magnetic ordering temperature, exchange couplings and magnons", "method": {"name": "r²SCAN linear response, with a classical Monte Carlo", "program": "The DFT code and UppASD 6.0.2"}, "notes": ["The spins are turned slightly, with all the electrons free to relax, and the energy is mapped on E = −Σ J e·e over pairs of unit vectors, so a positive J favours parallel spins.", "The Curie–Weiss temperature is much rougher than an ordering temperature, and can have the wrong sign where couplings compete.", "A coupling's neighbours are the number of such pairs that an atom of its first site has, on average.", "An element's sites are numbered as they come in the structure.", "The values leave out spin–orbit coupling.", "The remaining notes are on the crystal's structure and ground state.", "r²SCAN puts the magnetic metals Cr, Fe and Co too low in energy beside many of their compounds, so one that has been made can seem unstable, most of all where that element is among its competing phases.", "r²SCAN can give a metal moments that are too large, or that the real one lacks, and can choose the wrong order."], "caution": "Some of these results are doubtful; see the notes after them.", "structure": {"cell": {"a": 3.035, "b": 8.433, "c": 8.302}, "sites": [["V", "2a", 0, 0, 0], ["V", "2b", 0.5, 0, 0.2423], ["V", "4d", 0, 0.2443, 0.2418], ["V", "4e", 0.5, 0.2476, 0.495], ["Fe", "2a", 0, 0, 0.4824], ["Pt", "2b", 0.5, 0, 0.7453]], "relaxed_in": "r²SCAN", "starting_structure": "a calculated one from the Alexandria database"}, "values": {"curie_temperature_K": 340, "mean_field_temperature_K": 827, "curie_weiss_temperature_K": -266, "model_keeps_the_order": true, "magnon_bandwidth_meV": 478, "mean_spins_with_what_they_induce_μB": {"V2": 0.34, "V3": 0.43, "V4": 0.65, "Fe": 2.24}, "chief_couplings": [{"pair": "V2–Fe", "distance_Å": 2.51, "neighbours": 2, "spins": "opposed", "J_meV": -34.1}, {"pair": "V3–V4", "distance_Å": 2.55, "neighbours": 2, "spins": "opposed", "J_meV": -16.2}, {"pair": "V3–V4", "distance_Å": 2.59, "neighbours": 2, "spins": "opposed", "J_meV": -24.0}, {"pair": "V2–V3", "distance_Å": 2.56, "neighbours": 4, "spins": "opposed", "J_meV": -8.9}, {"pair": "V4–Fe", "distance_Å": 2.58, "neighbours": 2, "spins": "opposed", "J_meV": -43.0}, {"pair": "V3–Fe", "distance_Å": 2.87, "neighbours": 1, "spins": "parallel", "J_meV": -0.8}, {"pair": "Fe–Fe", "distance_Å": 3.04, "neighbours": 2, "spins": "parallel", "J_meV": 47.3}, {"pair": "V4–V4", "distance_Å": 3.04, "neighbours": 2, "spins": "parallel", "J_meV": -13.2}]}, "ground_state": {"method": "r²SCAN", "program": "dft", "energy_above_hull_meV_per_atom": 81, "magnetic_order": "ferrimagnetic"}, "notes_on_the_results": {"notes": ["In this calculation it is a metal. The moment on V1 (0.21 μB) counts as induced, and not as a spin. Induced moments are by Hirshfeld's partitioning.", "All of one atom's couplings add up to: V2 +76.7, V3 +65.9, V4 +122, Fe +379 meV. In such a sum each counts as positive where it favours this order. The model fades them out between 12 and 24 Å, and each sum is of the faded ones, though the chief couplings are given whole. In the model, parallel spins lie 167 meV per spin above this order, with the structure held.", "In the model this order is stable against every small turn, so no spiral, canting or other order lies lower.", "Pairs with the small moments of V2, V3 and V4 carry 93% of the couplings. Such moments change their size as they turn, which the model leaves out, so the temperatures are rough. Couplings that oppose this order cancel 40% of those that favour it. The Monte Carlo's figure is sensitive to errors in that share. In a ferrimagnet the Curie–Weiss temperature describes only the susceptibility far above the transition, and says little about the transition itself.", "The magnons are from linear spin-wave theory without anisotropy, and the stiffness D of ħω = Dq² is 198 meV Å², the geometric mean of three principal values that run from 58 to 960. That is an exchange stiffness A of 1.1 pJ/m. But the long waves depend too much on distant couplings for that to be given as a value. The higher magnons would be broadened by the electrons' spin flips.", "The response is on a k-mesh of 864 points, with a smearing of 0.1 eV.", "A metal's distant couplings converge slowly. In our test on 142 metals of up to 16 atoms, by the force theorem, a k-mesh 1.5 times as fine, with the couplings faded out by 36 Å, changed the mean-field temperature by a median 1%. It changed those stiffnesses and magnon speeds that we would give as values by a median 3%, and one in ten by over 14%, and it reversed the order's stability against small turns in 9 of the metals.", "The remaining notes are on the crystal's structure and ground state.", "Another structure of this formula, one built by analogy with a form of V₆FeNi, in space group Pm-3, lies 66 meV per atom below the crystal."]}, "run_times": {"this_property": ["r²SCAN single point (8 atoms, 168 k-points, spin-polarised, light settings): 16 s on 4 vCPUs (Intel Xeon).", "r²SCAN single point with exchange couplings (8 atoms, 864 k-points, spin-polarised): 16 min on 16 vCPUs (Intel Xeon).", "UppASD, classical Heisenberg Monte Carlo temperature scan with the model's ground state and spin waves (6 spins and 9,826 couplings per cell, supercells of some thousands of spins): 11 min on 4 vCPUs (AMD EPYC).", "Together these used 5.0 vCPU-hours."]}}